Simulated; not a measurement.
{"series": "insertion in a surface bond, as the reaction changes (crystal: Ge; face: (001)-2×1; cover of the other sites: H; at a surface Ge atom)", "what_changes": "the reaction", "about": "These values are gathered from the members' own records, and the series may have further members that aren't given here. A pair of members is compared in the methods that have both. The methods disagree on it if two put it in opposite orders, each by more than any stated margin, and it's otherwise too close to tell if one is within that margin. Signs are counted likewise. A percentage is null where the mean size is within the margin. Agreement between methods doesn't show that they're right.", "quantities": [{"quantity": "the barrier from the lowest earlier minimum on the surface to the saddle, in eV", "methods_and_checks": [{"for": ["GaCH₃(g) + H* → GaH(CH₃)*"], "about": "Plane-wave PAW DFT on slabs in the DFT code, with no zero-point terms. A learned potential proposed the structures, r²SCAN+rVV10 converged them, and any other method is a single point on those. This sort of step hasn't been checked against measurements. Where 17 of our saddles' energies from the gas were set against experiments, mostly for small molecules on silicon and metals, r²SCAN+rVV10 was off by 0.38 eV on average (70% of their mean size), and too low in 16. On the same structures the error was 0.30 eV (55%) in rev-vdW-DF2, 0.28 eV (51%) in RPBE. RPBE has no dispersion term, so can put a state that dispersion binds, as it does a large adsorbed molecule, far too high. The methods' agreement is therefore also counted without it."}, {"for": ["GeCl₂(g) + H* → GeHCl₂*", "GeH₂(g) + H* → GeH₃*", "SiCl₂(g) + H* → SiHCl₂*", "SiHSiH₃(g) + H* → SiH₂(SiH₃)*", "SiH₂(g) + H* → SiH₃*", "SnCl₂(g) + H* → SnHCl₂*"], "about": "Plane-wave PAW DFT on slabs in the DFT code, with no zero-point terms. A learned potential proposed the structures, r²SCAN+rVV10 converged them, and any other method is a single point on those. This sort of step hasn't been checked against measurements. Where 17 of our saddles' energies from the gas were set against experiments, mostly for small molecules on silicon and metals, r²SCAN+rVV10 was off by 0.38 eV on average (70% of their mean size), and too low in 16. On the same structures the error was 0.30 eV (55%) in rev-vdW-DF2, 0.28 eV (51%) in RPBE. RPBE has no dispersion term, so can put a state that dispersion binds, as it does a large adsorbed molecule, far too high. The methods' agreement is therefore also counted without it. A value “on a cluster” is a hybrid's on the slab, corrected to the named method on a cluster that is cut from it, and so isn't independent of that hybrid's."}], "members": [{"member": "GaCH₃(g) + H* → GaH(CH₃)*", "note": "Its value was withheld."}, {"member": "GeCl₂(g) + H* → GeHCl₂*", "r²SCAN+rVV10": 1.19, "CCSD(T) on a cluster": 1.34, "HSE06-D3(BJ)": 1.22, "rev-vdW-DF2": 1.17, "RPBE": 1.0, "ωB97M-V": 1.41}, {"member": "GeH₂(g) + H* → GeH₃*", "note": "A path with no barrier was found."}, {"member": "SiCl₂(g) + H* → SiHCl₂*", "r²SCAN+rVV10": 0.62, "CCSD(T) on a cluster": 0.79, "HSE06-D3(BJ)": 0.64, "rev-vdW-DF2": 0.66, "RPBE": 0.51, "ωB97M-V": 0.85}, {"member": "SiHSiH₃(g) + H* → SiH₂(SiH₃)*", "note": "A path with no barrier was found."}, {"member": "SiH₂(g) + H* → SiH₃*", "note": "A path with no barrier was found."}, {"member": "SnCl₂(g) + H* → SnHCl₂*", "note": "Its own record lists a doubt.", "r²SCAN+rVV10": 1.45, "CCSD(T) on a cluster": 1.58, "HSE06-D3(BJ)": 1.48, "rev-vdW-DF2": 1.38, "RPBE": 1.21, "ωB97M-V on a cluster": 1.6}], "agreement": {"margin": 0.03, "all methods but CCSD(T) on a cluster and RPBE and ωB97M-V on a cluster": {"on_each_member's_sign": {"agree": 3, "disagree": 0}, "on_each_pair's_order": {"agree": 3, "disagree": 0}}, "all methods": {"on_each_member's_sign": {"agree": 3, "disagree": 0}, "on_each_pair's_order": {"agree": 3, "disagree": 0}}, "HSE06-D3(BJ) against r²SCAN+rVV10": {"on_each_member's_sign": {"agree": 3, "disagree": 0}, "on_each_pair's_order": {"agree": 3, "disagree": 0}, "mean_difference": 0.0267, "mean_absolute_difference_as_percent_of_the_mean_size": 2.5, "mean_absolute_difference_in_changes_between_members_as_percent_of_their_mean_size": 1.2}, "rev-vdW-DF2 against r²SCAN+rVV10": {"on_each_member's_sign": {"agree": 3, "disagree": 0}, "on_each_pair's_order": {"agree": 3, "disagree": 0}, "mean_difference": -0.0167, "mean_absolute_difference_as_percent_of_the_mean_size": 4.0, "mean_absolute_difference_in_changes_between_members_as_percent_of_their_mean_size": 13.3}, "ωB97M-V against r²SCAN+rVV10": {"on_each_member's_sign": {"agree": 2, "disagree": 0}, "on_each_pair's_order": {"agree": 1, "disagree": 0}, "mean_difference": 0.225, "mean_absolute_difference_as_percent_of_the_mean_size": 24.9, "mean_absolute_difference_in_changes_between_members_as_percent_of_their_mean_size": 1.8}, "CCSD(T) on a cluster against r²SCAN+rVV10": {"on_each_member's_sign": {"agree": 3, "disagree": 0}, "on_each_pair's_order": {"agree": 3, "disagree": 0}, "mean_difference": 0.15, "mean_absolute_difference_as_percent_of_the_mean_size": 13.8, "mean_absolute_difference_in_changes_between_members_as_percent_of_their_mean_size": 4.8}, "RPBE against r²SCAN+rVV10": {"on_each_member's_sign": {"agree": 3, "disagree": 0}, "on_each_pair's_order": {"agree": 3, "disagree": 0}, "mean_difference": -0.18, "mean_absolute_difference_as_percent_of_the_mean_size": 16.6, "mean_absolute_difference_in_changes_between_members_as_percent_of_their_mean_size": 15.7}}}, {"quantity": "the largest rise on the whole way from the reactants to the products, any desorption included, in eV", "methods_and_checks": [{"for": ["GaCH₃(g) + H* → GaH(CH₃)*"], "about": "Plane-wave PAW DFT on slabs in the DFT code, with no zero-point terms. A learned potential proposed the structures, r²SCAN+rVV10 converged them, and any other method is a single point on those. This sort of step hasn't been checked against measurements. Where 17 of our saddles' energies from the gas were set against experiments, mostly for small molecules on silicon and metals, r²SCAN+rVV10 was off by 0.38 eV on average (70% of their mean size), and too low in 16. On the same structures the error was 0.30 eV (55%) in rev-vdW-DF2, 0.28 eV (51%) in RPBE. RPBE has no dispersion term, so can put a state that dispersion binds, as it does a large adsorbed molecule, far too high. The methods' agreement is therefore also counted without it."}, {"for": ["GeCl₂(g) + H* → GeHCl₂*", "GeH₂(g) + H* → GeH₃*", "SiCl₂(g) + H* → SiHCl₂*", "SiHSiH₃(g) + H* → SiH₂(SiH₃)*", "SiH₂(g) + H* → SiH₃*", "SnCl₂(g) + H* → SnHCl₂*"], "about": "Plane-wave PAW DFT on slabs in the DFT code, with no zero-point terms. A learned potential proposed the structures, r²SCAN+rVV10 converged them, and any other method is a single point on those. This sort of step hasn't been checked against measurements. Where 17 of our saddles' energies from the gas were set against experiments, mostly for small molecules on silicon and metals, r²SCAN+rVV10 was off by 0.38 eV on average (70% of their mean size), and too low in 16. On the same structures the error was 0.30 eV (55%) in rev-vdW-DF2, 0.28 eV (51%) in RPBE. RPBE has no dispersion term, so can put a state that dispersion binds, as it does a large adsorbed molecule, far too high. The methods' agreement is therefore also counted without it. A value “on a cluster” is a hybrid's on the slab, corrected to the named method on a cluster that is cut from it, and so isn't independent of that hybrid's."}], "members": [{"member": "GaCH₃(g) + H* → GaH(CH₃)*", "note": "Its value was withheld."}, {"member": "GeCl₂(g) + H* → GeHCl₂*", "r²SCAN+rVV10": 1.19, "CCSD(T) on a cluster": 1.34, "HSE06-D3(BJ)": 1.22, "rev-vdW-DF2": 1.17, "RPBE": 1.21, "ωB97M-V": 1.41}, {"member": "GeH₂(g) + H* → GeH₃*", "note": "A path with no barrier was found. The rise from the adsorbed complex is unknown."}, {"member": "SiCl₂(g) + H* → SiHCl₂*", "r²SCAN+rVV10": 0.62, "CCSD(T) on a cluster": 0.79, "HSE06-D3(BJ)": 0.64, "rev-vdW-DF2": 0.66, "RPBE": 0.66, "ωB97M-V": 0.85}, {"member": "SiHSiH₃(g) + H* → SiH₂(SiH₃)*", "note": "No saddle was found. Its own record lists a doubt.", "r²SCAN+rVV10": 0.0}, {"member": "SiH₂(g) + H* → SiH₃*", "note": "No saddle was found. Its own record lists a doubt.", "r²SCAN+rVV10": 0.0}, {"member": "SnCl₂(g) + H* → SnHCl₂*", "note": "Its own record lists a doubt.", "r²SCAN+rVV10": 1.45, "CCSD(T) on a cluster": 1.58, "HSE06-D3(BJ)": 1.48, "rev-vdW-DF2": 1.38, "RPBE": 1.47, "ωB97M-V on a cluster": 1.6}], "agreement": {"margin": 0.03, "all methods but CCSD(T) on a cluster and RPBE and ωB97M-V on a cluster": {"on_each_member's_sign": {"agree": 3, "disagree": 0}, "on_each_pair's_order": {"agree": 3, "disagree": 0}}, "all methods": {"on_each_member's_sign": {"agree": 3, "disagree": 0}, "on_each_pair's_order": {"agree": 3, "disagree": 0}}, "HSE06-D3(BJ) against r²SCAN+rVV10": {"on_each_member's_sign": {"agree": 3, "disagree": 0}, "on_each_pair's_order": {"agree": 3, "disagree": 0}, "mean_difference": 0.0267, "mean_absolute_difference_as_percent_of_the_mean_size": 2.5, "mean_absolute_difference_in_changes_between_members_as_percent_of_their_mean_size": 1.2}, "rev-vdW-DF2 against r²SCAN+rVV10": {"on_each_member's_sign": {"agree": 3, "disagree": 0}, "on_each_pair's_order": {"agree": 3, "disagree": 0}, "mean_difference": -0.0167, "mean_absolute_difference_as_percent_of_the_mean_size": 4.0, "mean_absolute_difference_in_changes_between_members_as_percent_of_their_mean_size": 13.3}, "ωB97M-V against r²SCAN+rVV10": {"on_each_member's_sign": {"agree": 2, "disagree": 0}, "on_each_pair's_order": {"agree": 1, "disagree": 0}, "mean_difference": 0.225, "mean_absolute_difference_as_percent_of_the_mean_size": 24.9, "mean_absolute_difference_in_changes_between_members_as_percent_of_their_mean_size": 1.8}, "CCSD(T) on a cluster against r²SCAN+rVV10": {"on_each_member's_sign": {"agree": 3, "disagree": 0}, "on_each_pair's_order": {"agree": 3, "disagree": 0}, "mean_difference": 0.15, "mean_absolute_difference_as_percent_of_the_mean_size": 13.8, "mean_absolute_difference_in_changes_between_members_as_percent_of_their_mean_size": 4.8}, "RPBE against r²SCAN+rVV10": {"on_each_member's_sign": {"agree": 3, "disagree": 0}, "on_each_pair's_order": {"agree": 3, "disagree": 0}, "mean_difference": 0.0267, "mean_absolute_difference_as_percent_of_the_mean_size": 2.5, "mean_absolute_difference_in_changes_between_members_as_percent_of_their_mean_size": 2.4}}}, {"quantity": "the saddle's energy from the gas, in eV", "methods_and_checks": [{"for": ["GaCH₃(g) + H* → GaH(CH₃)*"], "about": "Plane-wave PAW DFT on slabs in the DFT code, with no zero-point terms. A learned potential proposed the structures, r²SCAN+rVV10 converged them, and any other method is a single point on those. This sort of step hasn't been checked against measurements. Where 17 of our saddles' energies from the gas were set against experiments, mostly for small molecules on silicon and metals, r²SCAN+rVV10 was off by 0.38 eV on average (70% of their mean size), and too low in 16. On the same structures the error was 0.30 eV (55%) in rev-vdW-DF2, 0.28 eV (51%) in RPBE. RPBE has no dispersion term, so can put a state that dispersion binds, as it does a large adsorbed molecule, far too high. The methods' agreement is therefore also counted without it."}, {"for": ["GeCl₂(g) + H* → GeHCl₂*", "GeH₂(g) + H* → GeH₃*", "SiCl₂(g) + H* → SiHCl₂*", "SiHSiH₃(g) + H* → SiH₂(SiH₃)*", "SiH₂(g) + H* → SiH₃*", "SnCl₂(g) + H* → SnHCl₂*"], "about": "Plane-wave PAW DFT on slabs in the DFT code, with no zero-point terms. A learned potential proposed the structures, r²SCAN+rVV10 converged them, and any other method is a single point on those. This sort of step hasn't been checked against measurements. Where 17 of our saddles' energies from the gas were set against experiments, mostly for small molecules on silicon and metals, r²SCAN+rVV10 was off by 0.38 eV on average (70% of their mean size), and too low in 16. On the same structures the error was 0.30 eV (55%) in rev-vdW-DF2, 0.28 eV (51%) in RPBE. RPBE has no dispersion term, so can put a state that dispersion binds, as it does a large adsorbed molecule, far too high. The methods' agreement is therefore also counted without it. A value “on a cluster” is a hybrid's on the slab, corrected to the named method on a cluster that is cut from it, and so isn't independent of that hybrid's."}], "members": [{"member": "GaCH₃(g) + H* → GaH(CH₃)*", "note": "Its value was withheld."}, {"member": "GeCl₂(g) + H* → GeHCl₂*", "r²SCAN+rVV10": 0.45, "CCSD(T) on a cluster": 0.67, "HSE06-D3(BJ)": 0.34, "rev-vdW-DF2": 0.54, "RPBE": 1.21, "ωB97M-V": 0.74}, {"member": "GeH₂(g) + H* → GeH₃*", "note": "A path with no barrier was found."}, {"member": "SiCl₂(g) + H* → SiHCl₂*", "r²SCAN+rVV10": -0.1, "CCSD(T) on a cluster": 0.21, "HSE06-D3(BJ)": -0.22, "rev-vdW-DF2": 0.03, "RPBE": 0.66, "ωB97M-V": 0.27}, {"member": "SiHSiH₃(g) + H* → SiH₂(SiH₃)*", "note": "A path with no barrier was found."}, {"member": "SiH₂(g) + H* → SiH₃*", "note": "A path with no barrier was found."}, {"member": "SnCl₂(g) + H* → SnHCl₂*", "note": "Its own record lists a doubt.", "r²SCAN+rVV10": 0.68, "CCSD(T) on a cluster": 0.78, "HSE06-D3(BJ)": 0.55, "rev-vdW-DF2": 0.72, "RPBE": 1.47, "ωB97M-V on a cluster": 0.79}], "agreement": {"margin": 0.03, "all methods but CCSD(T) on a cluster and RPBE and ωB97M-V on a cluster": {"on_each_member's_sign": {"agree": 2, "disagree": 1}, "on_each_pair's_order": {"agree": 3, "disagree": 0}}, "all methods": {"on_each_member's_sign": {"agree": 2, "disagree": 1}, "on_each_pair's_order": {"agree": 3, "disagree": 0}}, "HSE06-D3(BJ) against r²SCAN+rVV10": {"on_each_member's_sign": {"agree": 3, "disagree": 0}, "on_each_pair's_order": {"agree": 3, "disagree": 0}, "mean_difference": -0.12, "mean_absolute_difference_as_percent_of_the_mean_size": 29.3, "mean_absolute_difference_in_changes_between_members_as_percent_of_their_mean_size": 2.6}, "rev-vdW-DF2 against r²SCAN+rVV10": {"on_each_member's_sign": {"agree": 2, "disagree": 0, "too_close_to_tell": 1}, "on_each_pair's_order": {"agree": 3, "disagree": 0}, "mean_difference": 0.0867, "mean_absolute_difference_as_percent_of_the_mean_size": 21.1, "mean_absolute_difference_in_changes_between_members_as_percent_of_their_mean_size": 11.5}, "ωB97M-V against r²SCAN+rVV10": {"on_each_member's_sign": {"agree": 1, "disagree": 1}, "on_each_pair's_order": {"agree": 1, "disagree": 0}, "mean_difference": 0.33, "mean_absolute_difference_as_percent_of_the_mean_size": 120.0, "mean_absolute_difference_in_changes_between_members_as_percent_of_their_mean_size": 14.5}, "CCSD(T) on a cluster against r²SCAN+rVV10": {"on_each_member's_sign": {"agree": 2, "disagree": 1}, "on_each_pair's_order": {"agree": 3, "disagree": 0}, "mean_difference": 0.21, "mean_absolute_difference_as_percent_of_the_mean_size": 51.2, "mean_absolute_difference_in_changes_between_members_as_percent_of_their_mean_size": 26.9}, "RPBE against r²SCAN+rVV10": {"on_each_member's_sign": {"agree": 2, "disagree": 1}, "on_each_pair's_order": {"agree": 3, "disagree": 0}, "mean_difference": 0.77, "mean_absolute_difference_as_percent_of_the_mean_size": 187.8, "mean_absolute_difference_in_changes_between_members_as_percent_of_their_mean_size": 3.8}}}, {"quantity": "the adsorption energy, in eV", "methods_and_checks": [{"for": ["GaCH₃(g) + H* → GaH(CH₃)*"], "about": "Plane-wave PAW DFT on slabs in the DFT code, with no zero-point terms. A learned potential proposed the structures, r²SCAN+rVV10 converged them, and any other method is a single point on those. This sort of step hasn't been checked against measurements. Where 17 of our saddles' energies from the gas were set against experiments, mostly for small molecules on silicon and metals, r²SCAN+rVV10 was off by 0.38 eV on average (70% of their mean size), and too low in 16. On the same structures the error was 0.30 eV (55%) in rev-vdW-DF2, 0.28 eV (51%) in RPBE. RPBE has no dispersion term, so can put a state that dispersion binds, as it does a large adsorbed molecule, far too high. The methods' agreement is therefore also counted without it."}, {"for": ["GeCl₂(g) + H* → GeHCl₂*", "GeH₂(g) + H* → GeH₃*", "SiCl₂(g) + H* → SiHCl₂*", "SnCl₂(g) + H* → SnHCl₂*"], "about": "Plane-wave PAW DFT on slabs in the DFT code, with no zero-point terms. A learned potential proposed the structures, r²SCAN+rVV10 converged them, and any other method is a single point on those. This sort of step hasn't been checked against measurements. Where 17 of our saddles' energies from the gas were set against experiments, mostly for small molecules on silicon and metals, r²SCAN+rVV10 was off by 0.38 eV on average (70% of their mean size), and too low in 16. On the same structures the error was 0.30 eV (55%) in rev-vdW-DF2, 0.28 eV (51%) in RPBE. RPBE has no dispersion term, so can put a state that dispersion binds, as it does a large adsorbed molecule, far too high. The methods' agreement is therefore also counted without it. A value “on a cluster” is a hybrid's on the slab, corrected to the named method on a cluster that is cut from it, and so isn't independent of that hybrid's."}], "members": [{"member": "GaCH₃(g) + H* → GaH(CH₃)*", "note": "Its own record lists a doubt.", "r²SCAN+rVV10": -0.6, "HSE06-D3(BJ)": -0.72, "rev-vdW-DF2": -0.53, "RPBE": -0.01, "ωB97M-V": -0.28}, {"member": "GeCl₂(g) + H* → GeHCl₂*", "r²SCAN+rVV10": -0.74, "CCSD(T) on a cluster": -0.66, "HSE06-D3(BJ)": -0.87, "rev-vdW-DF2": -0.64, "RPBE": 0.21, "ωB97M-V": -0.67}, {"member": "GeH₂(g) + H* → GeH₃*", "r²SCAN+rVV10": -1.07, "CCSD(T) on a cluster": -0.87, "HSE06-D3(BJ)": -1.12, "rev-vdW-DF2": -0.98, "RPBE": -0.43, "ωB97M-V": -0.85}, {"member": "SiCl₂(g) + H* → SiHCl₂*", "r²SCAN+rVV10": -0.73, "CCSD(T) on a cluster": -0.58, "HSE06-D3(BJ)": -0.87, "rev-vdW-DF2": -0.63, "RPBE": 0.15, "ωB97M-V": -0.58}, {"member": "SnCl₂(g) + H* → SnHCl₂*", "note": "Its own record lists a doubt.", "r²SCAN+rVV10": -0.77, "CCSD(T) on a cluster": -0.8, "HSE06-D3(BJ)": -0.93, "rev-vdW-DF2": -0.65, "RPBE": 0.26, "ωB97M-V on a cluster": -0.81}], "agreement": {"margin": 0.03, "all methods but RPBE and CCSD(T) on a cluster and ωB97M-V on a cluster": {"on_each_member's_sign": {"agree": 5, "disagree": 0}, "on_each_pair's_order": {"agree": 7, "disagree": 0, "too_close_to_tell": 3}}, "all methods": {"on_each_member's_sign": {"agree": 1, "disagree": 3, "too_close_to_tell": 1}, "on_each_pair's_order": {"agree": 4, "disagree": 6}}, "HSE06-D3(BJ) against r²SCAN+rVV10": {"on_each_member's_sign": {"agree": 5, "disagree": 0}, "on_each_pair's_order": {"agree": 8, "disagree": 0, "too_close_to_tell": 2}, "mean_difference": -0.12, "mean_absolute_difference_as_percent_of_the_mean_size": 15.3, "mean_absolute_difference_in_changes_between_members_as_percent_of_their_mean_size": 24.5}, "rev-vdW-DF2 against r²SCAN+rVV10": {"on_each_member's_sign": {"agree": 5, "disagree": 0}, "on_each_pair's_order": {"agree": 7, "disagree": 0, "too_close_to_tell": 3}, "mean_difference": 0.096, "mean_absolute_difference_as_percent_of_the_mean_size": 12.3, "mean_absolute_difference_in_changes_between_members_as_percent_of_their_mean_size": 11.2}, "ωB97M-V against r²SCAN+rVV10": {"on_each_member's_sign": {"agree": 4, "disagree": 0}, "on_each_pair's_order": {"agree": 5, "disagree": 0, "too_close_to_tell": 1}, "mean_difference": 0.19, "mean_absolute_difference_as_percent_of_the_mean_size": 24.2, "mean_absolute_difference_in_changes_between_members_as_percent_of_their_mean_size": 57.7}, "RPBE against r²SCAN+rVV10": {"on_each_member's_sign": {"agree": 1, "disagree": 3, "too_close_to_tell": 1}, "on_each_pair's_order": {"agree": 4, "disagree": 4, "too_close_to_tell": 2}, "mean_difference": 0.818, "mean_absolute_difference_as_percent_of_the_mean_size": 104.6, "mean_absolute_difference_in_changes_between_members_as_percent_of_their_mean_size": 121.4}, "CCSD(T) on a cluster against r²SCAN+rVV10": {"on_each_member's_sign": {"agree": 4, "disagree": 0}, "on_each_pair's_order": {"agree": 4, "disagree": 0, "too_close_to_tell": 2}, "mean_difference": 0.1, "mean_absolute_difference_as_percent_of_the_mean_size": 13.9, "mean_absolute_difference_in_changes_between_members_as_percent_of_their_mean_size": 72.4}}}, {"quantity": "the reaction energy, in eV", "methods_and_checks": [{"for": ["GaCH₃(g) + H* → GaH(CH₃)*"], "about": "Plane-wave PAW DFT on slabs in the DFT code, with no zero-point terms. A learned potential proposed the structures, r²SCAN+rVV10 converged them, and any other method is a single point on those. This sort of step hasn't been checked against measurements. Where 17 of our saddles' energies from the gas were set against experiments, mostly for small molecules on silicon and metals, r²SCAN+rVV10 was off by 0.38 eV on average (70% of their mean size), and too low in 16. On the same structures the error was 0.30 eV (55%) in rev-vdW-DF2, 0.28 eV (51%) in RPBE. RPBE has no dispersion term, so can put a state that dispersion binds, as it does a large adsorbed molecule, far too high. The methods' agreement is therefore also counted without it."}, {"for": ["GeCl₂(g) + H* → GeHCl₂*", "GeH₂(g) + H* → GeH₃*", "SiCl₂(g) + H* → SiHCl₂*", "SiHSiH₃(g) + H* → SiH₂(SiH₃)*", "SiH₂(g) + H* → SiH₃*", "SnCl₂(g) + H* → SnHCl₂*"], "about": "Plane-wave PAW DFT on slabs in the DFT code, with no zero-point terms. A learned potential proposed the structures, r²SCAN+rVV10 converged them, and any other method is a single point on those. This sort of step hasn't been checked against measurements. Where 17 of our saddles' energies from the gas were set against experiments, mostly for small molecules on silicon and metals, r²SCAN+rVV10 was off by 0.38 eV on average (70% of their mean size), and too low in 16. On the same structures the error was 0.30 eV (55%) in rev-vdW-DF2, 0.28 eV (51%) in RPBE. RPBE has no dispersion term, so can put a state that dispersion binds, as it does a large adsorbed molecule, far too high. The methods' agreement is therefore also counted without it. A value “on a cluster” is a hybrid's on the slab, corrected to the named method on a cluster that is cut from it, and so isn't independent of that hybrid's."}], "members": [{"member": "GaCH₃(g) + H* → GaH(CH₃)*", "note": "Its own record lists a doubt.", "r²SCAN+rVV10": -1.52, "HSE06-D3(BJ)": -1.49, "rev-vdW-DF2": -1.21, "RPBE": -0.82, "ωB97M-V": -1.25}, {"member": "GeCl₂(g) + H* → GeHCl₂*", "note": "In RPBE another of its products lies lower.", "r²SCAN+rVV10": -1.25, "HSE06-D3(BJ)": -1.41, "rev-vdW-DF2": -0.92, "RPBE": -0.21, "ωB97M-V": -1.15}, {"member": "GeH₂(g) + H* → GeH₃*", "r²SCAN+rVV10": -2.41, "CCSD(T) on a cluster": -2.25, "HSE06-D3(BJ)": -2.44, "rev-vdW-DF2": -2.13, "RPBE": -1.81, "ωB97M-V": -2.15}, {"member": "SiCl₂(g) + H* → SiHCl₂*", "r²SCAN+rVV10": -2.2, "CCSD(T) on a cluster": -2.13, "HSE06-D3(BJ)": -2.33, "rev-vdW-DF2": -1.87, "RPBE": -1.22, "ωB97M-V": -2.0}, {"member": "SiHSiH₃(g) + H* → SiH₂(SiH₃)*", "note": "Its own record lists a doubt.", "r²SCAN+rVV10": -3.14, "CCSD(T) on a cluster": -3.01, "HSE06-D3(BJ)": -3.27, "rev-vdW-DF2": -2.91, "RPBE": -2.45, "ωB97M-V": -2.93}, {"member": "SiH₂(g) + H* → SiH₃*", "note": "Its own record lists a doubt.", "r²SCAN+rVV10": -3.11, "CCSD(T) on a cluster": -2.88, "HSE06-D3(BJ)": -3.16, "rev-vdW-DF2": -2.87, "RPBE": -2.6, "ωB97M-V": -2.82}, {"member": "SnCl₂(g) + H* → SnHCl₂*", "note": "Its own record lists a doubt. In RPBE another of its products lies lower.", "r²SCAN+rVV10": -0.82, "HSE06-D3(BJ)": -1.02, "rev-vdW-DF2": -0.54, "RPBE": 0.22}], "agreement": {"margin": 0.03, "all methods but RPBE and CCSD(T) on a cluster": {"on_each_member's_sign": {"agree": 7, "disagree": 0}, "on_each_pair's_order": {"agree": 20, "disagree": 0, "too_close_to_tell": 1}}, "all methods": {"on_each_member's_sign": {"agree": 6, "disagree": 1}, "on_each_pair's_order": {"agree": 20, "disagree": 1}}, "HSE06-D3(BJ) against r²SCAN+rVV10": {"on_each_member's_sign": {"agree": 7, "disagree": 0}, "on_each_pair's_order": {"agree": 20, "disagree": 0, "too_close_to_tell": 1}, "mean_difference": -0.0957, "mean_absolute_difference_as_percent_of_the_mean_size": 5.1, "mean_absolute_difference_in_changes_between_members_as_percent_of_their_mean_size": 8.9}, "rev-vdW-DF2 against r²SCAN+rVV10": {"on_each_member's_sign": {"agree": 7, "disagree": 0}, "on_each_pair's_order": {"agree": 20, "disagree": 0, "too_close_to_tell": 1}, "mean_difference": 0.286, "mean_absolute_difference_as_percent_of_the_mean_size": 13.8, "mean_absolute_difference_in_changes_between_members_as_percent_of_their_mean_size": 4.4}, "ωB97M-V against r²SCAN+rVV10": {"on_each_member's_sign": {"agree": 6, "disagree": 0}, "on_each_pair's_order": {"agree": 14, "disagree": 0, "too_close_to_tell": 1}, "mean_difference": 0.222, "mean_absolute_difference_as_percent_of_the_mean_size": 9.8, "mean_absolute_difference_in_changes_between_members_as_percent_of_their_mean_size": 8.4}, "RPBE against r²SCAN+rVV10": {"on_each_member's_sign": {"agree": 6, "disagree": 1}, "on_each_pair's_order": {"agree": 20, "disagree": 0, "too_close_to_tell": 1}, "mean_difference": 0.794, "mean_absolute_difference_as_percent_of_the_mean_size": 38.5, "mean_absolute_difference_in_changes_between_members_as_percent_of_their_mean_size": 23.9}, "CCSD(T) on a cluster against r²SCAN+rVV10": {"on_each_member's_sign": {"agree": 4, "disagree": 0}, "on_each_pair's_order": {"agree": 5, "disagree": 0, "too_close_to_tell": 1}, "mean_difference": 0.148, "mean_absolute_difference_as_percent_of_the_mean_size": 5.4, "mean_absolute_difference_in_changes_between_members_as_percent_of_their_mean_size": 14.5}}}]}